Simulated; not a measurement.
{"formula": "SiSeS", "space_group": "Cmmm", "property": "point defect", "of": {"defect": "F on S's site"}, "method": {"name": "HSE06 supercell at one k-point, with the atoms held where r²SCAN+rVV10 left them after a search in PBEsol, and corrected for its size", "program": "VASP 6.6.1, with our DFT code for the band gap and the permittivities, and pydefect 0.10.1 for the correction"}, "notes": ["Charges from +1 to −1 were calculated, in a supercell of 48 atoms whose images lie 11.0 Å apart. There, at one mean-value k-point, away from Γ, VASP relaxed eleven defect structures with PBEsol, and then, with r²SCAN+rVV10, the best at each charge that the defect held. A relaxation stops, often at its first step in the second functional, once it is predicted to gain under 4 meV more in the first or 8 meV in the second, and that gain is counted. One that runs out of steps may have up to 50 meV left. The size correction (after Kumagai and Oba) uses a static permittivity of 3.8 to 8.2 by axis.", "Only the nearest neighbours are listed, so longer bonds may be left out.", "The remaining notes are on the crystal's structure and ground state.", "The gap in r²SCAN+rVV10 is typically 20 to 30% too narrow, by our tests."], "caution": "Some of these results are doubtful; see the notes after them.", "structure": {"cell": {"a": 9.968, "b": 8.499, "c": 3.508}, "sites": [["Si", "4g", 0.139, 0, 0], ["Se", "4h", 0.2869, 0, 0.5], ["S", "4i", 0, 0.1907, 0]], "relaxed_in": "r²SCAN+rVV10", "starting_structure": "a calculated one from the Alexandria database"}, "values": {"host_band_gap_eV": 3.04, "stable_charges": [1, 0, -1], "transition_levels": [{"charges": "+1/0", "above_valence_band_eV": 1.26, "below_conduction_band_eV": 1.78}, {"charges": "0/-1", "above_valence_band_eV": 1.5, "below_conduction_band_eV": 1.54}]}, "ground_state": {"method": "r²SCAN+rVV10", "program": "our DFT code", "energy_above_hull_meV_per_atom": 16, "magnetic_order": "none"}, "notes_on_the_results": {"notes": ["VASP then ran HSE06 on four of the defect's structures and on the perfect cell, with the atoms held. Those are the states that were stable in r²SCAN or might become so, and the hybrid hasn't tested any other charge. The valence-band top is the perfect cell's highest level, moved by r²SCAN's step from its k-point to the true top, and the gap of 3.0 eV is HSE06's by our DFT code.", "As the Fermi level rises through the gap, the defect's charge goes from +1 to 0, then −1. (+1/0) lies 1.26 eV above the valence-band top and 1.78 eV below the conduction-band bottom. (0/−1) lies 1.50 eV above the valence-band top and 1.54 eV below the conduction-band bottom.", "Counting from the valence-band top, the study from r²SCAN+rVV10's energies, in the same gap, has (+1/0) at 1.13 eV; (0/−1) at 1.52 eV.", "At a charge of +1, it has 2 Si at 1.85 Å, where S had 2 Si at 2.13 Å, and lies 0.7 Å off the site. At a charge of 0, with one unpaired electron and 48% of the atoms' spin on one Si, it has 1 Si at 1.60 Å, where S had 2 Si at 2.13 Å (of which 1 Si is now 3.46 Å away), and lies 0.6 Å off the site, and one Si atom has moved 1.2 Å away from the defect's site. At a charge of −1, it has 1 Si at 1.60 Å, where S had 2 Si at 2.13 Å (of which 1 Si is now 3.64 Å away), and lies 0.5 Å off the site, and one Si atom has moved 1.5 Å away from the defect's site.", "HSE06 often makes so wide a gap too narrow, by a few tenths of an eV or, in the widest, by over 2 eV, so levels may lie further from one edge or both than is given, and one just inside the true gap may be missed."], "on_the_method": {"known_error": "Twenty donors' levels were 0.13 eV from measured ones on average, but the eight deeper than 0.1 eV were 0.3 off and the worst 1.2."}}, "run_times": {"this_property": ["Our DFT code, r²SCAN single point, 2 runs (6 atoms): 6 s (64 k-points) and 10 s (288 k-points) on 4 vCPUs (AMD EPYC).", "Our DFT code, r²SCAN single point with band energies, 2 runs (6 atoms, 64 k-points): 6 s (bands at 11 k-points) and 10 s (bands at 95 k-points) on 4 vCPUs (AMD EPYC).", "Our DFT code, HSE06 single point with band energies (6 atoms, 64 k-points, bands at 2 k-points): 22 s on 16 vCPUs (Intel Xeon).", "Our DFT code, r²SCAN single point with band energies (6 atoms, 128 k-points, bands at 4 k-points): 6 s on 4 vCPUs (Intel Xeon).", "Our DFT code, r²SCAN DFPT Γ-point phonons, permittivity and Born charges with their ground state (6 atoms, 96 k-points, 324-point k-mesh for the density and further k-points of its own for the field's response): 41 s on 16 vCPUs (Intel Xeon).", "pydefect, finite-size charge corrections, 21 runs: 2 to 3 s each on 4 vCPUs (AMD EPYC), summing to 47 s.", "Its runs, timed or not, include those on the perfect crystal, and the semilocal search for the defect's structures."]}}